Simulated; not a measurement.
{"formula": "Ba3Ga2Se6", "space_group": "C2/c", "property": "refractive index and optical absorption", "method": {"name": "r²SCAN+rVV10 by independent particles, moved to HSE06's gap, without excitons, local fields, phonons or spin–orbit coupling", "program": "dft", "known_error": "In our tests on 54 crystals with direct gaps over 1.2 eV, it missed the refractive index measured below the gap by 3% on average, while Abbe numbers were about a quarter too high, and absorption near the edge was often only half the measured."}, "notes": ["The onsets share the error of HSE06's gap. In our tests on 150 semiconductors to which it gave 1 to 4 eV, HSE06 missed the measured gap by 0.3 eV on average, and was up to about 1 eV too narrow in ionic ones.", "The remaining notes are on the crystal's structure and ground state.", "The gap in r²SCAN+rVV10 is typically 20 to 30% too narrow, by our tests."], "caution": "Some of these results are doubtful; see the notes after them.", "values": {"refractive_index_at_long_wavelengths": 2.36, "electronic_permittivity": 5.56, "refractive_index_at_589_nm": 2.49, "refractive_index_at_589_nm_by_polarisation": {"perpendicular to the ab plane": 2.45, "along b": 2.5, "along a": 2.53}, "birefringence_at_long_wavelengths": 0.076, "birefringence_at_589_nm": 0.084, "abbe_number": 13, "onset_of_direct_absorption_at_1_per_μm_eV": 3.32, "onset_above_band_gap_eV": 0.38, "onset_of_direct_absorption_at_10_per_μm_eV": 3.67, "direct_absorption_at_589_nm_per_μm": 0, "efficiency_of_an_ideal_solar_cell_0.5_μm_thick_by_direct_absorption_percent": 2.2}, "structure": {"cell": {"a": 9.421, "b": 14.909, "c": 9.4, "beta": 91.62}, "sites": [["Ba", "4e", 0, 0.0368, 0.25], ["Ba", "8f", 0.0918, 0.3594, 0.0126], ["Ga", "8f", 0.1829, 0.1608, 0.5669], ["Se", "8f", 0.0659, 0.1397, 0.9557], ["Se", "8f", 0.178, 0.4559, 0.3309], ["Se", "8f", 0.2242, 0.3075, 0.6732]], "relaxed_in": "r²SCAN+rVV10", "starting_structure": "a guess, made by putting other elements into another crystal's structure, and relaxing or resizing it with learned potentials"}, "ground_state": {"method": "r²SCAN+rVV10", "program": "dft", "energy_above_hull_meV_per_atom": 10, "magnetic_order": "none"}, "notes_on_the_results": {"notes": ["Every transition is moved up by 0.55 eV, which makes the least direct gap 2.93 eV, as in HSE06. That is also its band gap.", "The transition across r²SCAN+rVV10's least direct gap, at Γ, is forbidden or nearly so: its Kane energy 2|p|²/m is under 0.01 eV. The first transition at that point whose mean Kane energy is 1 eV or more lies 0.22 eV higher.", "Direct absorption that is under 1 per μm, but can still matter in a thick piece, begins at the least direct gap of 2.93 eV.", "Some polarisation reaches 1 per μm at 3.18 eV, and at 3.48 eV all of them do, a spread of 0.31 eV. The first polarisation lies along c and the last along b, 90° apart.", "Up to 10 eV, the mean ε₂, smoothed by 0.1 eV, has a peak of 9.4 at 6.2 eV.", "Sunlight (AM1.5G) offers 2.3 mA/cm² above the band gap of 2.93 eV, of which a film 500 nm thick on a mirror, with no reflection at its front, absorbs 0.9. With only the radiative loss of a perfect absorber with that gap, a film's efficiency would be 2.2%.", "Spin–orbit coupling, which is left out, narrows the band gap by 0.05 eV, and may move the onsets by as much."]}, "run_times": {"this_property": ["HSE06 single point with band energies (22 atoms, 3×3×3 k-mesh, bands at 5 k-points): 44 s on 32 vCPUs (AMD EPYC).", "r²SCAN+rVV10 single point with independent-particle optics (22 atoms, 36 k-points, 18-point k-mesh for the optics, 298 bands, k·p interpolation between the k-points): 66 s on 16 vCPUs (AMD EPYC).", "r²SCAN+rVV10 single point with independent-particle optics (22 atoms, 36 k-points, 1 k-point for the optics, 72 empty bands): 30 s on 16 vCPUs (AMD EPYC).", "Together these used 49 vCPU-minutes."]}}